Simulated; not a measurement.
{"formula": "KBa2Br5", "space_group": "Immm", "property": "spin–orbit splittings at the band edges", "method": {"name": "r²SCAN with spin–orbit coupling", "program": "dft", "known_error": "In our tests on 11 semiconductors with no atom heavier than tellurium, r²SCAN's split-off energies were typically 5% under the measured ones (in Carrier and Wei, arXiv:cond-mat/0403409), while its gaps are usually too narrow, and its spin splittings have had only one test against measurement (Sakano et al., arXiv:1205.3005)."}, "notes": ["The bands, and so the gap, were made self-consistent with spin–orbit coupling, with no atom moved.", "The crystal has an inversion, which with time reversal keeps every level twofold, so no band's spins are split.", "The remaining notes are on the crystal's structure and ground state.", "The gap of a halide in r²SCAN+rVV10 is typically 25 to 35% too narrow, by our tests."], "caution": "Some of these results are doubtful; see the notes after them.", "values": {"r²SCAN_gap_without_the_coupling_eV": 4.15, "r²SCAN_gap_with_the_coupling_eV": 4.07, "valence_top_at": "Γ", "conduction_bottom_at": "Γ", "valence_spin_splitting_meV": 0, "valence_spin_splitting_coefficient_α_eV_Å": 0, "conduction_spin_splitting_meV": 0, "conduction_spin_splitting_coefficient_α_eV_Å": 0}, "structure": {"cell": {"a": 4.698, "b": 7.975, "c": 16.346}, "sites": [["K", "2a", 0, 0, 0], ["Ba", "4j", 0.5, 0, 0.3125], ["Br", "2d", 0.5, 0, 0.5], ["Br", "8l", 0, 0.2705, 0.3534]], "relaxed_in": "r²SCAN+rVV10", "starting_structure": "a guess, made by putting other elements into a known structure and scaling its cell"}, "ground_state": {"method": "r²SCAN+rVV10", "program": "dft", "energy_above_hull_meV_per_atom": 112, "magnetic_order": "none"}, "notes_on_the_results": {"notes": ["Without the coupling, the valence edge at Γ has three levels within 325 meV. With it, the second pair of levels there lies 213 meV lower than the first, and the third 538 meV lower. The closest fit to one threefold level has a split-off energy of 370 meV. That doesn't count as a value, since levels so far apart may be unrelated, and fit by chance.", "Without the coupling, the conduction edge isn't a threefold level that lies clear of the other bands, so it gets no split-off energy."]}, "run_times": {"this_property": ["r²SCAN single point, 2 runs (8 atoms): 9 s (45 k-points) and 15 s (135 k-points) on 4 vCPUs (Intel Xeon).", "r²SCAN single point with band energies, 2 runs (8 atoms, 45 k-points): 11 s (bands at 12 k-points) and 18 s (bands at 59 k-points) on 4 vCPUs (Intel Xeon).", "r²SCAN+SOC single point with band energies (8 atoms, 45 k-points, with a search for the band edges over many further k-points): 11 s on 16 vCPUs (Intel Xeon).", "Together these used 6.5 vCPU-minutes."]}}